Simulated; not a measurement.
{"formula": "Ba2V3F12", "space_group": "P-1", "property": "relaxed structure and formation energy", "method": {"name": "r²SCAN+U (U = 1 eV on V)", "program": "dft", "known_error": "On oxides and halides with a U in our tests, it missed measured formation enthalpies by 0.03 eV per atom and volumes by 1% on average. Its competing phases and elements may have used any of our builds. Put on one zero, their energies agreed within 0.13 meV per atom in nine of ten, but about one magnetic run in fifty ended in another state."}, "notes": ["A learned potential took the relaxation's first steps, and DFT finished it. No distortion of lower symmetry was looked for, except any that an order of spins or orbitals brings, so the crystal may be unstable against one.", "The hull is built from a list of measured and predicted phases of these elements, in the same method. Most of those were relaxed by a learned potential and then loosely by DFT, which in a few left the potential's cell as it was.", "The energies of the metals with a U, and of O₂, F₂ and Cl₂, each have a shift that is fitted to measured formation enthalpies.", "In our tests on fluorides of Cr and Co, the method favoured the metal's higher valence by about 0.2 eV per metal atom, which bears on the energy above the hull.", "A label such as V1 counts that element's sites, in the structure's order.", "The formation energy is relative to bcc Ba, V's fitted energy and F₂'s fitted energy.", "Our list of phases has no other structure of this formula, so none was compared.", "In our tests on five chlorides and bromides, the gap in r²SCAN with a U was up to 1.5 eV too narrow. We have tested no fluoride, whose gap may be several eV too narrow.", "r²SCAN+U can choose the wrong magnetic order, or give one to a crystal that really has none."], "caution": "Some of these results are doubtful; see the notes after them.", "values": {"formation_energy_eV_per_atom": -3.558, "energy_above_hull_meV_per_atom": 10, "band_gap_eV": 0.14, "gap_is_direct": true, "least_direct_gap_eV": 0.14, "density_g_per_cm3": 4.65, "volume_Å3_per_atom": 13.76, "magnetic_order": "ferromagnetic", "kind_of_order_is_decided_in_this_method": false, "net_moment_μB_per_formula_unit": 7.0, "dimensions_of_bonding": 3, "is_polar": false, "nearest_neighbours_Å": {"V–F": 1.91, "Ba–F": 2.65}, "neighbours": {"Ba": "12 F at 2.65 to 3.24 Å [BaF₁₂ anticuboctahedron; 3 more F at 3.87 to 3.98 Å]", "V1": "6 F (2 at 1.91, 2 at 1.93 and 2 at 2.00 Å) [VF₆ octahedron]", "V2": "6 F at 1.96 to 2.03 Å [VF₆ octahedron, angles 82 to 99°]", "F1 and F6": "1 V at 1.91 to 1.96 Å and 2 Ba at 2.65 to 2.81 Å", "F2": "2 V at 1.93 and 2.01 Å (131° apart) and 2 Ba at 3.08 and 3.24 Å", "F3": "2 V at 2.02 and 2.03 Å (98° apart) and 2 Ba at 2.92 and 2.95 Å", "F4": "1 V at 1.96 Å and 3 Ba (1 at 2.86, 1 at 2.90 and 1 at 3.15 Å)", "F5": "2 V at 2.00 Å (127° apart) and 1 Ba at 2.76 Å"}, "shortest_distances_of_other_pairs_Å": {"V–V": 3.05, "Ba–V": 3.67}, "lowest_mixture_of_other_formulas": [{"formula": "BaV2F7", "space_group": "P2_1/c", "share_of_atoms": 0.588, "formation_energy_eV_per_atom": -3.487, "structure_is_by_analogy": true}, {"formula": "BaVF5", "space_group": "P2_12_12_1", "share_of_atoms": 0.412, "formation_energy_eV_per_atom": -3.684, "structure_is_by_analogy": true}], "energy_above_that_mixture_meV_per_atom": 10}, "structure": {"cell": {"a": 5.351, "b": 6.964, "c": 7.545, "alpha": 63.71, "beta": 69.87, "gamma": 73.81}, "sites": [["Ba", "2i", 0.2088, 0.2938, 0.2597], ["V", "1a", 0, 0, 0], ["V", "2i", 0.441, 0.7218, 0.3348], ["F", "2i", 0.0252, 0.7162, 0.012], ["F", "2i", 0.0943, 0.8849, 0.2576], ["F", "2i", 0.2502, 0.4643, 0.5417], ["F", "2i", 0.3051, 0.8495, 0.5419], ["F", "2i", 0.3869, 0.0118, 0.8483], ["F", "2i", 0.4774, 0.4125, 0.862]], "relaxed_in": "r²SCAN+U (U = 1 eV on V)", "before_relaxation": {"source": "a guess, made by putting other elements into another crystal's structure, and relaxing or resizing it with learned potentials", "space_group": "P-1", "cell": {"a": 5.363, "b": 6.86, "c": 7.598, "alpha": 63.72, "beta": 69.94, "gamma": 74.32}, "sites": [["Ba", "2i", 0.2019, 0.2967, 0.2558], ["V", "1a", 0, 0, 0], ["V", "2i", 0.4404, 0.7232, 0.3351], ["F", "2i", 0.0265, 0.7072, 0.0147], ["F", "2i", 0.0997, 0.8864, 0.2559], ["F", "2i", 0.2517, 0.4596, 0.5399], ["F", "2i", 0.3039, 0.8513, 0.5396], ["F", "2i", 0.3871, 0.0106, 0.8481], ["F", "2i", 0.4742, 0.4111, 0.8597]]}}, "notes_on_the_results": {"notes": ["Through its 12 F, Ba shares faces with 1 Ba and 2 V, edges with 4 Ba and 3 V, and corners with 2 Ba and 5 V. Through its 6 F, V1 shares edges with 2 Ba, and corners with 6 Ba and 4 V (V–F–V 127 to 131°). Through its 6 F, V2 shares faces with 2 Ba, edges with 2 Ba and 1 V, and corners with 2 Ba and 2 V (V–F–V 127 to 131°).", "The relaxed crystal is itself among the listed phases, one built by analogy with a form of Ba₂Cu₂VF₁₂.", "The magnetic order is undecided, since the lowest states are too close to rank with confidence.", "Occupations of the d shells' natural orbitals, out of 1 for each spin, with U = 1 eV on V: V1, majority 0.99 × 2, 0.23, 0.17, 0.15 and minority 0.19, 0.15, 0.09, 0.07, 0.06; V2, majority 0.99 × 2, 0.55, 0.17, 0.14 and minority 0.15, 0.12, 0.06 × 2, 0.04.", "The electrons with a U may settle in several states, and this is the lowest that a search found in this cell.", "The band gap is direct, at a point near k = (0.32, 0.02, −0.31). Both edges of the gap belong to the majority spin. The valence bands are as high at the zone-boundary point k = (0.5, 0, 0.5), to within 0.01 eV. Here k is in the reciprocal axes of the conventional cell."]}, "run_times": {"relaxation_and_ground_state": ["The learned potential PET-OMat, first guess at the structure, which DFT may not use (17 atoms): 12 s on 4 vCPUs (AMD EPYC).", "r²SCAN+U single point, 29 runs: from 10 s (17 atoms, 96 k-points, light settings) to 1.7 min (34 atoms, 105 k-points, spin-polarised) on 16 vCPUs, summing to 15 min.", "r²SCAN+U single point, 2 runs (17 atoms, 36 k-points, spin-polarised, light settings): 20 to 27 s each on 4 vCPUs (AMD EPYC).", "r²SCAN+U search for the lowest filling of the orbitals, 2 runs (17 atoms, 12 k-points, spin-polarised, light settings): 23 s to 2.9 min each on 4 vCPUs (AMD EPYC).", "r²SCAN+U relaxation (17 atoms, 96 k-points, spin-polarised, 7 steps): 41 s on 16 vCPUs (AMD EPYC).", "r²SCAN+U single point with band energies, 2 runs (17 atoms, 210 k-points, spin-polarised): 38 s (bands at 40 k-points) and 51 s (bands at 297 k-points) on 16 vCPUs (AMD EPYC).", "Together these used 4.8 vCPU-hours."]}}